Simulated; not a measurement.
{"formula": "Pd2Au13", "space_group": "P-1", "property": "plasma frequency and Fermi velocity", "method": {"name": "r²SCAN", "program": "The DFT code and BoltzTraP2 26.3.1", "known_error": "In our tests on 28 metals, its plasma frequencies missed the measured ones by 13% in the median and were mostly too high, most of all in the magnets Fe and FeSn, at 1.7 and 2.6 times the measured."}, "notes": ["The sums over the Fermi surface are at 300 K, without spin–orbit coupling. The plasma frequency is Drude's, unscreened. All electrons are taken to have one mean free path λ, which isn't calculated. Correlations that make electrons heavier are left out."], "caution": "Some of these results are doubtful; see the notes after them.", "values": {"plasma_frequency_eV": 7.0, "rms_fermi_velocity_1e5_m_per_s": 10.5, "resistivity_times_mean_free_path_1e-16_ohm_m2": 11.1, "lowest_plasma_frequency_eV": 6.47, "highest_plasma_frequency_eV": 7.47, "resistivity_times_mean_free_path_along_best_axis_1e-16_ohm_m2": 10.1, "resistivity_times_mean_free_path_along_worst_axis_1e-16_ohm_m2": 12.5}, "structure": {"cell": {"a": 4.995, "b": 7.101, "c": 7.674, "alpha": 72.05, "beta": 83.82, "gamma": 90.15}, "sites": [["Pd", "2i", 0.0678, 0.1339, 0.6004], ["Au", "1a", 0, 0, 0], ["Au", "2i", 0.1324, 0.2611, 0.2065], ["Au", "2i", 0.1991, 0.3981, 0.7998], ["Au", "2i", 0.2642, 0.5319, 0.4011], ["Au", "2i", 0.3329, 0.6659, 0.9987], ["Au", "2i", 0.396, 0.8032, 0.5964], ["Au", "2i", 0.4656, 0.9318, 0.2021]], "relaxed_in": "r²SCAN", "starting_structure": "a calculated one from the Alexandria database"}, "ground_state": {"method": "r²SCAN", "program": "dft", "energy_above_hull_meV_per_atom": 3, "magnetic_order": "none"}, "notes_on_the_results": {"notes": ["The plasma frequency is 7.47 eV at 3° from a, 7.04 at 18° from the normal to the ac plane and 6.47 at 19° from c, with a root mean square of 7.00. On their own k-mesh, these sums have 0.29 states per eV and atom at the Fermi level.", "The resistivity times λ is 10.1 × 10⁻¹⁶ Ω m² at 6° from a, 10.9 at 12° from the normal to the ac plane and 12.5 at 13° from c, with a harmonic mean of 11.1.", "These figures aren't quite converged: between the two densest k-meshes that were used, the lowest, the middle and the highest plasma frequency differ by 0.28, 0.19 and 0.21 eV, and their root mean square by 3%.", "A check of the slopes at some points suggests that the interpolation makes the plasma frequency about 5% too low."]}, "run_times": {"this_property": ["r²SCAN single point with band energies, 28 runs (15 atoms, 192 k-points): from 39 s (bands at 642 k-points) to 1.8 min (bands at 641 k-points) on 16 vCPUs, summing to 33 min.", "BoltzTraP2, band interpolation and Boltzmann transport, 4 runs (15 atoms, 8 bands): from 15 s (442 irreducible k-points) to 61 s (3,121 irreducible k-points) on 4 vCPUs (AMD EPYC), summing to 2.0 min.", "BoltzTraP2, band interpolation and Boltzmann transport (15 atoms, 8 bands, 9,622 irreducible k-points): 4.0 min on 32 vCPUs (AMD EPYC).", "Together these used 11 vCPU-hours."]}}